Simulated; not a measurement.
{"formula": "La3PtCu2In3", "space_group": "P-62m", "property": "orbital make-up of the electronic states", "method": {"name": "r²SCAN, with Löwdin's projections of the states", "program": "our DFT code", "known_error": "In our tests on 61 crystals, our DFT code and VASP agreed within 0.05 eV on a centre and 1 point on a share nine times in ten, but another choice of orbitals often changes a share by 10 to 60% of itself, and typically moves a centre by 0.1 eV, or by 0.3 for an early metal's d and 0.7 for a metal's p."}, "notes": ["Our DFT code projects the states on free atoms' orbitals, made orthogonal by Löwdin's method, and our own script averages over energy, so counts and shares are approximate.", "A shell's centre is the mean energy of the middle 80% of its filled states, over all its element's atoms, and its marks are the means around their 10% and 90% points. Its count includes its share of the bonds, so a formally empty shell has one too.", "Energies are from the Fermi level, and states are counted down to −12 eV, or −17 for La 5d, In 5s and In 5p. A shell may have gaps between its marks, so its centre is a mean and needn't be a level. Weight in a distant band can pull a mark far out, and the centre too.", "Densities of states are of both spins, and are converged to about 5%, except beside narrow peaks and in dips. Those at the Fermi level are averaged over about 0.1 eV, so beside a steep edge they take in its tail.", "The rest of the states lies in shells that aren't named, such as most elements' outer s, or in no orbital, as between the atoms. Most metals' empty p shells aren't projected on, so their neighbours' counts and shares take in part of that weight.", "The d shell of La is wide enough to take in part of the neighbours' states, so its weight in the filled states and at the Fermi level can be too high.", "The f shell of La is empty in the free atom, so its count is mixed in from other states, and its weight in the filled states and at the Fermi level depends much on the projection.", "These states are calculated without spin–orbit coupling, which would split In 5p and Pt 5d."], "values": {"filled_shells": {"La 5d": {"electrons_per_atom": 2.2, "centre_eV": -2.05, "lower_mark_eV": -5.2, "upper_mark_eV": -0.2}, "La 4f": {"electrons_per_atom": 0.2, "centre_eV": -1.43, "lower_mark_eV": -3.6, "upper_mark_eV": -0.2}, "Pt 5d": {"electrons_per_atom": 8.9, "centre_eV": -3.22, "lower_mark_eV": -4.4, "upper_mark_eV": -2.0}, "Cu 3d": {"electrons_per_atom": 9.7, "centre_eV": -3.16, "lower_mark_eV": -3.5, "upper_mark_eV": -2.9}, "In 5s": {"electrons_per_atom": 1.1, "centre_eV": -5.55, "lower_mark_eV": -7.7, "upper_mark_eV": -2.0}, "In 5p": {"electrons_per_atom": 2.2, "centre_eV": -2.15, "lower_mark_eV": -5.2, "upper_mark_eV": -0.3}}, "states_at_the_fermi_level_per_eV_per_atom": 0.65, "mean_states_per_eV_per_atom_in_ranges_from_the_fermi_level": {"−1.5 to 0 eV": 0.61, "−0.3 to 0 eV": 0.84, "0 to 0.3 eV": 0.72, "0 to 1.5 eV": 0.59}, "shares_at_the_fermi_level_percent": {"La 5d": 47, "In 5p": 30, "La 4f": 5, "Pt 5d": 3, "Cu 3d": 3, "In 5s": 1, "the rest": 11}, "states_at_the_fermi_level_per_eV_per_atom_of_its_element": {"La 5d": 0.92, "La 4f": 0.092, "Pt 5d": 0.19, "Cu 3d": 0.075, "In 5s": 0.021, "In 5p": 0.59}}, "structure": {"cell": {"a": 7.568, "c": 4.316}, "sites": [["La", "3f", 0.4126, 0, 0], ["Pt", "1a", 0, 0, 0], ["Cu", "2d", "1/3", "2/3", 0.5], ["In", "3g", 0.754, 0, 0.5]], "relaxed_in": "r²SCAN", "starting_structure": "a calculated one from the Open Quantum Materials Database"}, "ground_state": {"method": "r²SCAN", "program": "our DFT code", "energy_above_hull_meV_per_atom": 54, "magnetic_order": "none"}, "notes_on_the_results": {"notes": ["Within 1.5 eV of the Fermi level the density of states, per eV and atom and averaged over about 0.1 eV, is highest (0.90) at −0.20 eV. It stays above half of that from −1.23 to +0.62 eV. Within 1.5 eV of the Fermi level it is lowest (0.25) at +0.75 eV."]}, "run_times": {"this_property": ["Our DFT code, r²SCAN single point with density of states (9 atoms, 288 k-points, 1,500-point k-mesh for the density of states): 21 s on 16 vCPUs (AMD EPYC)."]}}